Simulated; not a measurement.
{"formula": "AgBi2F8", "space_group": "C2/m", "property": "electronic permittivity and Born charges", "method": {"name": "HSE06 perturbation theory, with the ions held, on the structure from r²SCAN, in its magnetic order and averaged over that order's domains", "program": "dft", "known_error": "In our tests of HSE06 on 15 magnetic insulators, beside four in which it gave no value or didn't finish, the electronic permittivity was typically 6% from the measured one, and no crystal's mean error was much over 10%, except in two compounds of Eu, whose values were 20 and 51% too high, but no tested crystal had a moment on a 4d or 5d metal."}, "notes": ["The indices and the reflectance, at normal incidence, hold well below the gap and above the vibrations, and the polarisability is by Clausius and Mossotti's relation. A single permittivity is a mean over directions, and the single index and the reflectance follow from the mean electronic permittivity. The principal indices are listed lowest first, and the birefringence is their spread.", "Tensors have x along a and y in the plane of a and b, and a Born tensor is that of the atom at its site's listed position, with a row for each direction of the field. An element's sites are numbered in the structure's order.", "The structure's stability wasn't tested in HSE06.", "The values leave out spin–orbit coupling.", "The remaining notes are on the crystal's structure and ground state.", "r²SCAN can choose the wrong magnetic order, or give one to a crystal that really has none."], "caution": "Some of these results are doubtful; see the notes after them.", "values": {"electronic_permittivity": 3.58, "refractive_index": 1.89, "principal_refractive_indices": [1.675, 1.832, 2.14], "birefringence": 0.465, "reflectance_below_the_gap": 0.095, "electronic_polarisability_Å3_per_formula_unit": 16.3, "electronic_permittivity_tensor": [[3.08, 0, -0.28], [0, 4.58, 0], [-0.28, 0, 3.09]], "born_charges_e": [{"site": "Ag", "mean": 2.83, "tensor": [[2.0, 0, -0.04], [0, 4.49, 0], [-0.03, 0, 2.0]]}, {"site": "Bi", "mean": 4.65, "tensor": [[4.03, 0, -0.53], [0, 5.48, 0], [-0.59, 0, 4.43]]}, {"site": "F1", "mean": -1.48, "tensor": [[-0.84, 0, -0.39], [0, -2.25, 0], [-0.34, 0, -1.34]]}, {"site": "F2", "mean": -1.57, "tensor": [[-1.12, 0, -0.18], [0, -1.72, 0], [-0.2, 0, -1.87]]}, {"site": "F3", "mean": -1.54, "tensor": [[-1.55, 0, 0.72], [0, -1.63, 0], [0.79, 0, -1.44]]}, {"site": "F4", "mean": -1.48, "tensor": [[-1.51, 0, 0.4], [0, -2.12, 0], [0.37, 0, -0.79]]}]}, "structure": {"cell": {"a": 14.717, "b": 3.631, "c": 5.823, "beta": 108.34}, "sites": [["Ag", "2a", 0, 0, 0], ["Bi", "4i", 0.3238, 0, 0.3122], ["F", "4i", 0.0943, 0, 0.4738], ["F", "4i", 0.1776, 0, 0.9681], ["F", "4i", 0.2857, 0, 0.6688], ["F", "4i", 0.4677, 0, 0.1726]], "relaxed_in": "r²SCAN", "starting_structure": "a calculated one from the Alexandria database"}, "ground_state": {"method": "r²SCAN", "program": "dft", "energy_above_hull_meV_per_atom": 49, "magnetic_order": "antiferromagnetic"}, "notes_on_the_results": {"notes": ["Where the gap without exact exchange is narrow or closed, as it is here, HSE06's electronic permittivity can be far off. In our test on PbS, as HSE06 relaxed it, it was 24% too low.", "The remaining notes are on the crystal's structure and ground state.", "Without a U, the gap in r²SCAN of a compound with moments on an open d shell can be several times too narrow."]}, "run_times": {"this_property": ["HSE06 single point (22 atoms, 36 k-points, spin-polarised): 1.7 min on 16 vCPUs (Intel Xeon).", "HSE06 DFPT permittivity and Born charges with their ground state (22 atoms, 36 k-points, further k-points of its own for the field's response, spin-polarised): 16 min on 32 vCPUs (AMD EPYC).", "Together these used 8.7 vCPU-hours."]}}